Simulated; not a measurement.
{"formula": "BaAl2Se4", "space_group": "I422", "property": "refractive index and optical absorption", "method": {"name": "r²SCAN+rVV10 by independent particles, moved to HSE06's gap, without excitons, local fields, phonons or spin–orbit coupling", "program": "dft", "known_error": "In our tests on 54 crystals with direct gaps over 1.2 eV, it missed the refractive index measured below the gap by 3% on average, while Abbe numbers were about a quarter too high, and absorption near the edge was often only half the measured."}, "notes": ["Coordinates of k are in the reciprocal axes of the conventional cell.", "The remaining notes are on the crystal's structure and ground state.", "The gap in r²SCAN+rVV10 is typically 20 to 30% too narrow, by our tests."], "values": {"refractive_index_at_long_wavelengths": 2.22, "electronic_permittivity": 4.94, "refractive_index_at_589_nm": 2.31, "refractive_index_at_589_nm_by_polarisation": {"across c": 2.28, "along c": 2.37}, "birefringence_at_long_wavelengths": 0.072, "birefringence_at_589_nm": 0.083, "abbe_number": 19, "onset_of_direct_absorption_at_1_per_μm_eV": 4.26, "onset_above_band_gap_eV": 0.12, "onset_of_direct_absorption_at_10_per_μm_eV": 4.82, "direct_absorption_at_589_nm_per_μm": 0, "efficiency_of_an_ideal_solar_cell_0.5_μm_thick_by_direct_absorption_percent": 0.0}, "structure": {"cell": {"a": 8.044, "c": 6.165}, "sites": [["Ba", "2a", 0, 0, 0], ["Al", "4c", 0, 0.5, 0], ["Se", "8j", 0.1614, 0.6614, 0.25]], "relaxed_in": "r²SCAN+rVV10", "starting_structure": "a calculated one from the Alexandria database"}, "ground_state": {"method": "r²SCAN+rVV10", "program": "dft", "energy_above_hull_meV_per_atom": 9, "magnetic_order": "none"}, "notes_on_the_results": {"notes": ["Every transition is moved up by 0.53 eV, which makes the least direct gap 4.18 eV, as in HSE06. The band gap in HSE06 is 4.14 eV, and without phonons nothing is absorbed between the two.", "The transition across r²SCAN+rVV10's least direct gap, at the zone-boundary point k = (1, 0, 0), is forbidden or nearly so: its Kane energy 2|p|²/m is under 0.01 eV. The first transition at that point whose mean Kane energy is 1 eV or more lies 1.11 eV higher.", "Some polarisation reaches 1 per μm at 4.25 eV, and at 4.33 eV all of them do, a spread of 0.08 eV. By axis, it is first reached at 4.25 eV across c and 4.33 eV along c.", "Up to 11 eV, the mean ε₂, smoothed by 0.1 eV, has a peak of 12 at 6.3 eV.", "Spin–orbit coupling, which is left out, narrows the band gap by 0.14 eV, but hardly changes the least direct one.", "The onsets share the error of HSE06's gap. In our tests on crystals other than halides to which it gave 4 to 6 eV, HSE06 missed 14 measured band gaps by 0.4 eV on average, nearly always too narrow, and 28 edges of absorption by as much, either way.", "The remaining notes are on the crystal's structure and ground state.", "The crystal lies 9 meV per atom above another structure of this formula, one from the Materials Project in space group Cccm."]}, "run_times": {"this_property": ["HSE06 single point with band energies (7 atoms, 3×3×3 k-mesh, bands at 7 k-points): 13 s on 16 vCPUs (AMD EPYC).", "r²SCAN+rVV10 single point with independent-particle optics (7 atoms, 96 k-points, 48-point k-mesh for the optics, 81 bands, k·p interpolation between the k-points): 37 s on 4 vCPUs (AMD EPYC).", "r²SCAN+rVV10 single point with independent-particle optics (7 atoms, 96 k-points, 1 k-point for the optics, 23 empty bands): 17 s on 4 vCPUs (AMD EPYC).", "Together these used 7.1 vCPU-minutes."]}}